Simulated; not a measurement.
{"formula": "SrYAu", "space_group": "P4/nmm", "property": "Mössbauer parameters", "of": {"nucleus": "197Au"}, "method": {"name": "r²SCAN", "program": "dft", "known_error": "Those of linear gold(I) were 11 to 38% too small, and those of square-planar gold(III) up to 1.9 mm/s off, most of all where the measured one is near zero. These runs use the DFT code's usual PAW data, as the ground state did."}, "notes": ["The hyperfine field rests on the calculated magnetic order, leaves out its orbital and dipolar parts, which can be as large, and isn't given as a value. It has hardly been tested at this nucleus, and may be several times off.", "Spin–orbit coupling is left out, which can move the gradients at and beside Au. In our tests it moved some heavy elements' by next to nothing, and Bi's in Bi₂Se₃ by over half.", "The gradients are those of the magnetic state, whose order, uneven filling of the orbitals or slight distortion can give a site a gradient or an asymmetry that the structure's symmetry forbids.", "The line was fitted to shifts from −1.47 to +2.45 mm/s, so one outside that range may be further off."], "caution": "The crystal's structure or ground state is in some doubt; see the notes after the results.", "values": {"sites": {"Au": {"isomer_shift_mm_per_s": null, "quadrupole_splitting_mm_per_s": -1.23, "Vzz_1e21_V_per_m2": -11.6, "asymmetry": 0, "Vzz_axis": "along c (towards a neighbouring Sr)", "contact_hyperfine_field_T": null}}}, "structure": {"origin_choice": 2, "cell": {"a": 5.031, "c": 7.641}, "sites": [["Sr", "2c", 0.25, 0.25, 0.3789], ["Y", "2a", 0.75, 0.25, 0], ["Au", "2c", 0.25, 0.25, 0.8019]], "relaxed_in": "r²SCAN", "starting_structure": "a calculated one from the Alexandria database"}, "ground_state": {"method": "r²SCAN", "program": "dft", "energy_above_hull_meV_per_atom": 69, "magnetic_order": "ferromagnetic", "kind_of_order_is_decided_in_this_method": false}, "notes_on_the_results": {"notes": ["The parameters are for atoms at rest. Velocities are for the γ ray of 77.3 keV. The splitting has the sign of eQVzz, for the ground level's tabulated quadrupole moment Q of +547 mb (Stone, IAEA, INDC(NDS)-0833, 2021).", "At Au the isomer shift comes out as +6.86 mm/s.", "At Au the calculation gives a contact hyperfine field of −18.3 T, counted as positive along the crystal's net spin moment.", "By Löwdin's projections in the DFT code, Au's d orbitals hold 9.57 electrons, and dxy + dx²−y² − (dxz + dyz)/2 − dz² is −0.02, with z along the axis of Vzz. These counts move charge from anions to cations, so they compare only between sites with like neighbours, and to about 0.03 electron. A positive imbalance makes Vzz more positive, but uneven p orbitals, which aren't counted, often outweigh it.", "The isomer shift is against a source in Pt, from the density at the nucleus by a straight line that is fitted to the measured shifts of 12 sites. It misses those by nearly a fifth of their range, so the shift isn't given as a value.", "The remaining notes are on the crystal's structure and ground state.", "The magnetic order is undecided, since the lowest states are too close to rank with confidence. DFT often gives a metal weak moments that the real one lacks, so this one's may not be real."]}, "run_times": {"this_property": ["r²SCAN single point with electric field gradients (6 atoms, 2,016 k-points, spin-polarised): 2.8 min on 4 vCPUs (Intel Xeon).", "r²SCAN single point with electric field gradients on a coarser k-mesh as a check (6 atoms, 972 k-points, spin-polarised): 93 s on 4 vCPUs (Intel Xeon).", "r²SCAN single point (6 atoms, 490 k-points, spin-polarised): 71 s on 4 vCPUs (AMD EPYC).", "Together these used 22 vCPU-minutes."]}}